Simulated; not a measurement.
{"formula": "EuZrS3", "space_group": "Pnma", "property": "plasma frequency and Fermi velocity", "method": {"name": "r²SCAN", "program": "The DFT code and BoltzTraP2 26.3.1", "known_error": "In our tests on 28 metals, its plasma frequencies missed the measured ones by 13% in the median and were mostly too high, most of all in the magnets Fe and FeSn, at 1.7 and 2.6 times the measured."}, "notes": ["BoltzTraP2 interpolated the bands from 228 irreducible k-points. The sums over the Fermi surface are at 300 K, without spin–orbit coupling. The plasma frequency is Drude's, unscreened. All electrons are taken to have one mean free path λ, which isn't calculated. Correlations that make electrons heavier are left out.", "r²SCAN puts europium's filled 4f states too high, so the real crystal may be a semiconductor, with no Fermi surface.", "These are the figures of the magnetic order that is given, and can change much with that order.", "The remaining notes are on the crystal's structure and ground state.", "r²SCAN can make the volume of a compound of divalent Eu 5% too small.", "r²SCAN can choose the wrong magnetic order in a metal."], "caution": "Some of these results are doubtful; see the notes after them.", "structure": {"cell": {"a": 8.501, "b": 3.81, "c": 13.685}, "sites": [["Eu", "4c", 0.0638, 0.25, 0.1805], ["Zr", "4c", 0.3243, 0.25, 0.9463], ["S", "4c", 0.2024, 0.25, 0.7826], ["S", "4c", 0.341, 0.25, 0.5202], ["S", "4c", 0.4882, 0.25, 0.1081]], "relaxed_in": "r²SCAN", "starting_structure": "a measured one from the Crystallography Open Database"}, "values": {"plasma_frequency_eV": 0.58, "rms_fermi_velocity_1e5_m_per_s": 0.85, "resistivity_times_mean_free_path_1e-16_ohm_m2": 229, "lowest_plasma_frequency_eV": 0.19, "highest_plasma_frequency_eV": 0.79, "resistivity_times_mean_free_path_along_best_axis_1e-16_ohm_m2": 137, "resistivity_times_mean_free_path_along_worst_axis_1e-16_ohm_m2": null}, "measured": ["The measured optical gap is 1.09 eV, at an unstated temperature, by ultraviolet-visible-near-infrared spectroscopy, taken here to be of the form with space group Pnma (Guo et al., New Journal of Chemistry, 2016).", "A measured optical gap includes the effect of vibrations, which usually narrow it, by as much as 1 eV in the widest gaps. The exciton's binding lowers it too, and only some calculations include that. It can lie above a calculated one where the gap is indirect or forbidden, or where it is read from a Tauc plot, which depends on the kind of transition that is assumed."], "ground_state": {"method": "r²SCAN", "program": "dft", "energy_above_hull_meV_per_atom": 0, "magnetic_order": "antiferromagnetic", "kind_of_order_is_decided_in_this_method": false}, "notes_on_the_results": {"notes": ["A gap has been measured in this crystal, though the bands that are used here have none. So it may really be no metal, and the results hold only for the calculated state.", "The plasma frequency is 0.79 eV along b, 0.60 along a and 0.19 along c, with a root mean square of 0.58. On their own k-mesh, these sums have 0.40 states per eV and atom at the Fermi level.", "The resistivity times λ is 137 × 10⁻¹⁶ Ω m² along b, 196 along a and 1400 along c, with a harmonic mean of 229. A product of over 999 isn't given as a value, since it is only rough, and the k-mesh's noise can make it far too low.", "A plasma frequency under 0.2 eV may be mostly the k-mesh's noise.", "The remaining notes are on the crystal's structure and ground state.", "The magnetic order is undecided, since the lowest states are too close to rank with confidence.", "r²SCAN puts europium's filled 4f states too high, which often closes a gap. In that functional the crystal's electrons nearly fill whole bands, so the real one may well be a semiconductor."]}, "run_times": {"this_property": ["r²SCAN single point with band energies, 5 runs (20 atoms, 198 k-points, spin-polarised): from 86 s (bands at 42 k-points) to 3.1 min (bands at 320 k-points) on 16 vCPUs (AMD EPYC), summing to 12 min.", "BoltzTraP2, band interpolation and Boltzmann transport, 3 runs (20 atoms, 36 bands): from 6 s (228 irreducible k-points) to 7 s (98 irreducible k-points) on 4 vCPUs (AMD EPYC), summing to 20 s.", "Together these used 3.2 vCPU-hours."]}}